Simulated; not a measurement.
{"material": "I4/mcm Ni₂B(101) on I4/mcm CuAl₂(101)", "family": "joints between two conductors", "design": {"substrate": "CuAl2", "film": "Ni2B", "fit": 1}, "method": "One abrupt interface between two stoichiometric slabs in vacuum, at 0 K, with the film strained to the substrate. Each crystal was relaxed beforehand in r²SCAN+rVV10 in VASP. The learned potential PET-MAD ranked its faces and endings, and with D3 chose the arrangement, and but for a ferromagnet set the film's thinning and inner displacements and each slab's far face, which DFT holds as they are. r²SCAN+rVV10 in our DFT code (PAW, 480 eV, dipole correction) relaxed up to 6 Å on each side of the interface, and the same atoms of each slab alone, for up to three pairs of endings. The values are those of the pair with the highest work of separation less what its two cuts cost in the potential.", "check_against_measurements": {"summary": "The works were compared with published values for 30 pairs. The 6 pairs of solid elements, whose values rest on estimated surface energies, were 0.27 J/m² off (root mean square), but the 24 of a metal on a carbide, nitride or boride, mostly measured as liquid drops and then raised by 28% (the median by which the solid metals' calculated surface energies exceed their liquids' measured surface tensions), were 1.3 J/m² too high on average, and their differences hardly beat predicting none (1.15 against 1.26 J/m²). The work functions of 41 faces, nearly all of elements, were 0.31 eV off, and 0.11 eV too low on average. Works between other compounds, and the distance, are unchecked. About a fifth of the library was added after this comparison: most of its magnets, ordered alloys and semimetals, every crystal of over 24 atoms, and those with Pr, Nd or a noble gas.", "properties": {"work of separation": {"bar": "missed, with an error in a change of 1.18 J/m², against a bar of 0.45 and 1.44 for predicting no change", "least_change_taken_as_resolved": "1.45 J/m²"}, "contact potential": {"bar": "missed, with an error in a change of 0.41 eV, against a bar of 0.30 and 0.82 for predicting no change", "least_change_taken_as_resolved": "0.45 eV"}}}, "warnings": ["Nothing tests whether the two crystals would react, or whether this interface could be grown. Other faces, endings or oxygen contents can give very different values."], "caution": "Some of these results are doubtful; see the notes after them.", "substrate": {"formula": "CuAl2", "space_group": "I4/mcm", "lattice_lengths_A": [5.99, 5.99, 4.791], "face": "(101)", "cells_in_the_ending": 1, "outer_planes_before_relaxing": "Al, Cu at 0.3 Å, Al at 0.7 Å, Al at 1.9 Å", "bare_work_function_eV": 4.68}, "film": {"formula": "Ni2B", "space_group": "I4/mcm", "lattice_lengths_A": [4.922, 4.922, 4.195], "face": "(101)", "cells_in_the_ending": 1, "outer_planes_before_relaxing": "NiB, Ni at 0.5 Å, NiB at 1.7 Å, Ni at 2.1 Å", "bare_work_function_eV": 5.02}, "fit": "3 cells of Ni₂B(101) on 2 of CuAl₂(101), with [010] along [1-1-1], in 45.9 Å² and 105 atoms; the film is strained by −1.1% and −2.8% in the plane and +2.4% along its normal", "values": {"work_of_separation_J_per_m2": 3.9, "shortest_distance_across_A": 2.13, "contact_potential_eV": 0.34}, "standard_errors": {}, "definitions": {"work_of_separation_J_per_m2": "The energy to part the interface into two relaxed slabs, with the film still strained.", "shortest_distance_across_A": "The shortest distance between an atom of the substrate and one of the film.", "contact_potential_eV": "The film's work function less the substrate's, on the bare faces that join."}, "search": ["the learned potential PET-MAD, with D3's dispersion, relaxed 32 placings, and has a work of separation of 4.07 J/m² for this one", "CuAl₂ ends, before relaxing and in one cell of its face, in Al, Cu at 0.3 Å, Al at 0.7 Å, Al at 1.9 Å", "Ni₂B ends, before relaxing and in one cell of its face, in NiB, Ni at 0.5 Å, NiB at 1.7 Å, Ni at 2.1 Å"], "other_endings": [], "bonding": "shortest distance across 2.13 Å (B–Cu, the film's atom first); contacts within 1.17 times their covalent radii and 0.7 Å of both atoms' shortest: B–Cu 4.4 per nm² at 2.13–2.24 Å, Ni–Al 32.6 per nm² at 2.31–2.84 Å, Ni–Cu 13.1 per nm² at 2.31–2.94 Å, B–Al 4.4 per nm² at 2.36–2.39 Å", "structure": {"cell_A": [[4.866, 0.0, 0.0], [2.359, 9.442, 0.0], [0.0, 0.0, 38.4]], "symbols": "Al Cu Al Al Cu Al Al Cu Al Al Cu Al Al Cu Al Al Cu Al Al Cu Al Al Cu Al Al Cu Al Al Cu Al Al Cu Al Al Cu Al Al Cu Al Al Cu Al Ni B Ni Ni B Ni Ni B Ni Ni B Ni Ni B Ni Ni B Ni Ni B Ni Ni B Ni Ni B Ni Ni B Ni Ni B Ni Ni B Ni Ni B Ni Ni B Ni Ni B Ni Ni B Ni Ni B Ni Ni B Ni Ni B Ni Ni B Ni Ni B Ni", "substrate_atoms": 42, "positions_from_the_learned_potential_A": [[2.14, 3.75, 7.54], [1.77, 1.37, 7.74], [4.23, 1.98, 8.12], [4.15, 4.46, 9.3], [0.52, 0.36, 9.66], [1.7, 2.56, 10.02], [4.08, 1.95, 11.17], [5.33, 4.16, 11.53], [1.73, 0.11, 11.86], [1.69, 2.53, 13.04], [4.13, 3.22, 13.38], [4.21, 0.7, 13.72], [1.71, 0.1, 14.94], [2.97, 2.28, 15.28], [5.4, 2.88, 15.55], [4.32, 0.62, 16.71], [1.86, 1.34, 17.2], [2.51, 3.67, 17.35], [1.24, 2.59, 19.49], [0.73, 0.17, 18.99], [3.18, 0.51, 19.13], [3.32, 8.47, 7.54], [2.95, 6.09, 7.74], [5.41, 6.7, 8.12], [5.33, 9.18, 9.3], [1.69, 5.09, 9.66], [2.88, 7.28, 10.02], [5.26, 6.67, 11.17], [6.51, 8.88, 11.53], [2.9, 4.83, 11.86], [2.87, 7.25, 13.04], [5.31, 7.94, 13.38], [5.39, 5.42, 13.72], [2.86, 4.82, 14.85], [4.07, 7.01, 15.25], [6.49, 7.66, 15.58], [5.17, 5.32, 16.67], [2.78, 6.03, 17.1], [4.23, 8.13, 17.47], [6.63, 7.58, 18.72], [6.03, 5.17, 18.91], [3.66, 5.61, 19.41], [4.56, 5.52, 30.86], [2.95, 4.23, 30.61], [2.07, 6.1, 30.47], [1.33, 4.15, 29.33], [2.99, 2.9, 29.1], [3.76, 4.77, 28.77], [2.12, 5.98, 27.67], [2.92, 7.86, 27.43], [2.14, 3.44, 27.18], [3.78, 4.65, 26.05], [2.96, 6.53, 25.8], [1.34, 5.26, 25.54], [2.16, 3.33, 24.45], [2.95, 5.22, 24.15], [2.14, 7.11, 23.91], [1.36, 5.18, 22.83], [3.03, 3.87, 22.58], [3.8, 5.77, 22.21], [2.15, 6.96, 21.0], [3.03, 2.58, 21.12], [2.21, 4.35, 20.8], [6.97, 8.66, 30.86], [5.36, 7.38, 30.61], [4.48, 9.25, 30.47], [3.74, 7.3, 29.33], [5.4, 6.04, 29.1], [6.17, 7.92, 28.77], [4.53, 9.13, 27.67], [2.96, 1.57, 27.43], [4.55, 6.59, 27.18], [6.19, 7.8, 26.05], [3.01, 0.23, 25.8], [3.75, 8.41, 25.54], [4.56, 6.48, 24.39], [5.34, 8.34, 24.14], [2.12, 0.74, 23.9], [3.79, 8.23, 22.68], [5.43, 7.01, 22.4], [6.16, 8.89, 22.23], [2.1, 0.75, 21.16], [5.43, 5.75, 20.97], [4.62, 7.71, 20.32], [2.15, 2.37, 30.86], [0.54, 1.08, 30.61], [4.53, 2.95, 30.47], [3.79, 1.01, 29.33], [2.94, 9.19, 29.1], [1.35, 1.62, 28.77], [4.58, 2.83, 27.67], [5.37, 4.71, 27.43], [4.6, 0.3, 27.18], [1.37, 1.5, 26.05], [5.42, 3.38, 25.8], [3.8, 2.11, 25.54], [4.58, 0.16, 24.43], [0.53, 2.06, 24.2], [4.6, 3.97, 23.92], [3.78, 1.99, 22.92], [0.54, 0.69, 22.57], [1.3, 2.64, 22.34], [4.61, 3.89, 20.89], [2.91, 8.86, 20.97], [4.57, 1.37, 20.81]], "relaxed_positions_A": [[2.14, 3.75, 7.54], [1.77, 1.37, 7.74], [4.23, 1.98, 8.12], [4.15, 4.46, 9.3], [0.52, 0.36, 9.66], [1.7, 2.56, 10.02], [4.08, 1.95, 11.17], [5.33, 4.16, 11.53], [1.73, 0.11, 11.86], [1.69, 2.53, 13.04], [4.13, 3.22, 13.38], [4.21, 0.7, 13.72], [1.71, 0.1, 14.95], [2.97, 2.28, 15.28], [5.39, 2.87, 15.55], [4.32, 0.6, 16.75], [1.86, 1.33, 17.21], [2.49, 3.66, 17.35], [1.27, 2.59, 19.53], [0.75, 0.17, 19.02], [3.19, 0.48, 19.17], [3.32, 8.47, 7.54], [2.95, 6.09, 7.74], [5.41, 6.7, 8.12], [5.33, 9.18, 9.3], [1.69, 5.09, 9.66], [2.88, 7.28, 10.02], [5.26, 6.67, 11.17], [6.51, 8.88, 11.53], [2.9, 4.83, 11.86], [2.87, 7.25, 13.04], [5.31, 7.94, 13.38], [5.39, 5.42, 13.72], [2.85, 4.82, 14.86], [4.07, 7.01, 15.25], [6.5, 7.66, 15.57], [5.18, 5.33, 16.66], [2.79, 6.03, 17.1], [4.25, 8.11, 17.48], [6.64, 7.58, 18.71], [6.03, 5.2, 18.91], [3.68, 5.67, 19.43], [4.55, 5.54, 30.89], [2.95, 4.26, 30.65], [2.07, 6.12, 30.5], [1.32, 4.18, 29.37], [2.99, 2.92, 29.13], [3.76, 4.8, 28.8], [2.12, 6.0, 27.7], [2.91, 7.88, 27.46], [2.14, 3.47, 27.21], [3.78, 4.67, 26.08], [2.96, 6.55, 25.83], [1.34, 5.29, 25.57], [2.16, 3.36, 24.47], [2.96, 5.25, 24.19], [2.14, 7.14, 23.94], [1.38, 5.2, 22.85], [3.03, 3.9, 22.6], [3.81, 5.79, 22.22], [2.16, 6.99, 21.01], [3.03, 2.61, 21.14], [2.22, 4.38, 20.8], [6.96, 8.69, 30.89], [5.35, 7.4, 30.65], [4.47, 9.27, 30.5], [3.73, 7.33, 29.37], [5.4, 6.07, 29.13], [6.17, 7.94, 28.8], [4.53, 9.15, 27.7], [2.96, 1.59, 27.46], [4.55, 6.62, 27.21], [6.19, 7.82, 26.08], [3.01, 0.26, 25.83], [3.75, 8.43, 25.57], [4.57, 6.5, 24.42], [5.35, 8.36, 24.17], [2.13, 0.77, 23.93], [3.78, 8.26, 22.71], [5.43, 7.04, 22.45], [6.16, 8.91, 22.27], [2.1, 0.78, 21.18], [5.44, 5.77, 21.0], [4.61, 7.74, 20.36], [2.15, 2.39, 30.89], [0.54, 1.11, 30.65], [4.52, 2.98, 30.5], [3.78, 1.03, 29.37], [2.94, 9.21, 29.13], [1.35, 1.65, 28.8], [4.57, 2.86, 27.7], [5.37, 4.74, 27.46], [4.59, 0.32, 27.21], [1.37, 1.53, 26.08], [5.41, 3.41, 25.83], [3.8, 2.14, 25.57], [4.59, 0.19, 24.46], [0.54, 2.09, 24.22], [4.6, 3.99, 23.95], [3.78, 2.02, 22.93], [0.55, 0.73, 22.6], [1.3, 2.67, 22.36], [4.61, 3.91, 20.89], [2.9, 8.9, 21.01], [4.57, 1.39, 20.82]], "largest_force_eV_per_A": 0.013}, "notes_on_the_results": {"warnings": ["The interface has rearranged, moving an atom of Al in CuAl₂ by 1.2 Å. The work includes that, and another search could end elsewhere."]}, "run_times": ["structure search with the learned potential PET-MAD and D3 (105 atoms): 120 s on 16 vCPUs (AMD EPYC).", "r²SCAN+rVV10 relaxation of a slab in our DFT code, 3 runs (42 to 105 atoms): 52 to 201 s each on 16 vCPUs (AMD EPYC, Intel Xeon).", "r²SCAN+rVV10 single point of a slab in our DFT code, 3 runs (42 to 105 atoms): 38 to 246 s each on 16 vCPUs (AMD EPYC)."]}